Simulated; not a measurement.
{"formula": "CaYGa4", "space_group": "I-4m2", "property": "Bader charges", "method": {"name": "r²SCAN, with Bader's analysis of the density", "program": "our DFT code", "known_error": "In our tests on over 100 crystals, our DFT code's and VASP's mean charges of an element differed by 0.01 e in the median, and by about 0.3 e at most, in perchlorates, where our DFT code's match a calculation with all the electrons."}, "notes": ["Sites are numbered by element in the order of the structure's list, and are given only where an element's atoms differ by 0.05 e or more.", "A Bader charge is not an oxidation state: in a salt it's usually smaller, and in an alloy it also counts how the atoms share the space.", "Our own script averages the atoms' charges, and gives any maximum of the density on a bond between two like atoms of a non-metal or metalloid to those atoms.", "Electrons between the atoms, as in an electride, count as an atom's unless the density has a maximum there."], "values": {"mean_charges_e": {"Ca": 1.38, "Y": 1.65, "Ga": -0.76}, "charges_of_unlike_sites_e": {"Ga1": -0.72, "Ga2": -0.8}, "mean_basin_volumes_Å3": {"Ca": 14.4, "Y": 17.5, "Ga": 24.4}}, "structure": {"cell": {"a": 4.181, "c": 14.811}, "sites": [["Ca", "2a", 0, 0, 0], ["Y", "2c", 0, 0.5, 0.25], ["Ga", "4e", 0, 0, 0.4165], ["Ga", "4f", 0, 0.5, 0.6682]], "relaxed_in": "r²SCAN", "starting_structure": "a calculated one from the Alexandria database"}, "ground_state": {"method": "r²SCAN", "program": "our DFT code", "energy_above_hull_meV_per_atom": 46, "magnetic_order": "none"}, "run_times": {"this_property": ["Our DFT code, r²SCAN single point with Bader charges (6 atoms, 800 k-points): 24 s on 4 vCPUs (AMD EPYC)."]}}